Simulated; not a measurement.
{"formula": "Y2ZrIr4Ge3", "space_group": "P-4m2", "property": "orbital make-up of the electronic states", "method": {"name": "r²SCAN, with Löwdin's projections of the states", "program": "our DFT code", "known_error": "In our tests on 61 crystals, our DFT code and VASP agreed within 0.05 eV on a centre and 1 point on a share nine times in ten, but another choice of orbitals often changes a share by 10 to 60% of itself, and typically moves a centre by 0.1 eV, or by 0.3 for an early metal's d and 0.7 for a metal's p."}, "notes": ["Our DFT code projects the states on free atoms' orbitals, made orthogonal by Löwdin's method, and our own script averages over energy, so counts and shares are approximate.", "A shell's centre is the mean energy of the middle 80% of its filled states, over all its element's atoms, and its marks are the means around their 10% and 90% points. Its count includes its share of the bonds, so a formally empty shell has one too.", "Energies are from the Fermi level, and states are counted down to −12 eV, or −17 for Y 4d, Zr 4d, Ge 4s and Ge 4p. A shell may have gaps between its marks, so its centre is a mean and needn't be a level. Weight in a distant band can pull a mark far out, and the centre too.", "Densities of states are of both spins, and are converged to about 5%, except beside narrow peaks and in dips. Those at the Fermi level are averaged over about 0.1 eV, so beside a steep edge they take in its tail.", "The rest of the states lies in shells that aren't named, such as most elements' outer s, or in no orbital, as between the atoms. Most metals' empty p shells aren't projected on, so their neighbours' counts and shares take in part of that weight.", "The d shell of Y is wide enough to take in part of the neighbours' states, so its weight in the filled states and at the Fermi level can be too high.", "These states are calculated without spin–orbit coupling, which would split Ir 5d."], "structure": {"cell": {"a": 4.107, "c": 10.959}, "sites": [["Y", "2g", 0, 0.5, 0.2705], ["Zr", "1a", 0, 0, 0], ["Ir", "1c", 0.5, 0.5, 0.5], ["Ir", "1d", 0, 0, 0.5], ["Ir", "2g", 0, 0.5, 0.848], ["Ge", "1b", 0.5, 0.5, 0], ["Ge", "2g", 0, 0.5, 0.6263]], "relaxed_in": "r²SCAN", "starting_structure": "a calculated one from the Alexandria database"}, "values": {"filled_shells": {"Y 4d": {"electrons_per_atom": 1.9, "centre_eV": -2.78, "lower_mark_eV": -7.4, "upper_mark_eV": -0.4}, "Zr 4d": {"electrons_per_atom": 3.0, "centre_eV": -2.94, "lower_mark_eV": -5.8, "upper_mark_eV": -0.5}, "Ir 5d": {"electrons_per_atom": 8.1, "centre_eV": -3.1, "lower_mark_eV": -5.2, "upper_mark_eV": -1.4}, "Ge 4s": {"electrons_per_atom": 1.3, "centre_eV": -9.77, "lower_mark_eV": -10.9, "upper_mark_eV": -4.8}, "Ge 4p": {"electrons_per_atom": 2.9, "centre_eV": -4.1, "lower_mark_eV": -6.2, "upper_mark_eV": -1.0}}, "states_at_the_fermi_level_per_eV_per_atom": 0.41, "mean_states_per_eV_per_atom_in_ranges_from_the_fermi_level": {"−1.5 to 0 eV": 0.5, "−0.3 to 0 eV": 0.44, "0 to 0.3 eV": 0.42, "0 to 1.5 eV": 0.46}, "shares_at_the_fermi_level_percent": {"Ir 5d": 29, "Y 4d": 23, "Ge 4p": 20, "Zr 4d": 15, "Ge 4s": 2, "the rest": 10}, "states_at_the_fermi_level_per_eV_per_atom_of_its_element": {"Y 4d": 0.48, "Zr 4d": 0.6, "Ir 5d": 0.3, "Ge 4s": 0.033, "Ge 4p": 0.27}}, "ground_state": {"method": "r²SCAN", "program": "our DFT code", "energy_above_hull_meV_per_atom": 53, "magnetic_order": "none"}, "notes_on_the_results": {"notes": ["Within 1.5 eV of the Fermi level the density of states, per eV and atom and averaged over about 0.1 eV, is highest (0.75) at +0.60 eV. Within 1.5 eV of the Fermi level it is lowest (0.14) at +1.25 eV."]}, "run_times": {"this_property": ["Our DFT code, r²SCAN single point with density of states (10 atoms, 324 k-points, 1,536-point k-mesh for the density of states): 38 s on 16 vCPUs (AMD EPYC)."]}}